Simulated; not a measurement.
{"formula": "K3Dy3US8", "space_group": "R-3m", "property": "band gap", "method": {"name": "HSE06, without phonons or spin–orbit coupling", "program": "our DFT code", "known_error": "We have no test on such magnets, and in our tests on four magnetic dioxides of actinides HSE06 missed the measured gap by 0.3 eV on average."}, "notes": ["Whether the gap is direct is judged in the zone of the magnetic cell, which is twice as large as the crystal's primitive cell and folds its bands.", "Real 4f levels can lie within the gap, and absorb light below it.", "HSE06 with spin–orbit coupling isn't set up here for magnets.", "Spin–orbit coupling, which is left out, splits a partly filled f shell, and may change this gap markedly.", "The remaining notes are on the crystal's structure and ground state.", "Dy is calculated as trivalent, with its 4f electrons held in the core, so their moment and levels are left out. Its PAW file is pslibrary's, regenerated with an added f projector that was set by agreement with VASP.", "A partly filled 5f shell has several states in r²SCAN, and a calculation can end in one that is up to 0.1 eV per atom above the lowest, with another gap and another ranking of the magnetic orders.", "The ground state's moments on uranium are the spins alone, without the orbital moments that spin–orbit coupling brings. The real moments on uranium, and their order, may be quite different, or they may vanish.", "r²SCAN puts the filled 5f levels of uranium too high and the empty ones too low, so the real gap may be much wider than r²SCAN's.", "r²SCAN+rVV10 can choose the wrong magnetic order, or give one to a crystal that really has none."], "caution": "The crystal's structure or ground state is in some doubt; see the notes after the results.", "structure": {"cell": {"a": 8.012, "c": 22.012}, "sites": [["K", "9d", 0.5, 0, 0.5], ["Dy", "9e", 0.5, 0, 0], ["U", "3a", 0, 0, 0], ["S", "6c", 0, 0, 0.2658], ["S", "18h", 0.1654, 0.8346, 0.0665]], "relaxed_in": "r²SCAN+rVV10", "starting_structure": "a calculated one from the Alexandria database"}, "values": {"band_gap_eV": 2.74, "gap_type": "direct", "least_direct_gap_eV": 2.74, "band_gap_with_spin_orbit_eV": null}, "ground_state": {"method": "r²SCAN+rVV10", "program": "our DFT code", "energy_above_hull_meV_per_atom": 16, "band_gap_eV": 0.91, "magnetic_order_without_4f_moments": "antiferromagnetic"}, "notes_on_the_results": {"notes": ["The remaining notes are on the crystal's structure and ground state.", "A distortion to a lower symmetry strains the crystal by up to 0.2%, which is averaged out in the structure that is given."]}, "run_times": {"this_property": ["Our DFT code, HSE06 single point with band energies, 2 runs (30 atoms, 12 k-points, bands at 6 k-points, spin-polarised): 52 to 85 min each on 32 vCPUs (Intel Xeon).", "Our DFT code, PBEsol+U single point, 2 runs (30 atoms, 4 k-points, spin-polarised): 44 s to 4.6 min each on 4 vCPUs (Intel Xeon).", "Our DFT code, PBEsol+U search for the lowest filling of the orbitals (30 atoms, 4 k-points, spin-polarised, light settings): 11 min on 4 vCPUs (Intel Xeon).", "Together these used 74 vCPU-hours."]}}